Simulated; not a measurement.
{"material": "amorphous Zr₀.₆Zn₀.₄O₁.₆ on Si", "family": "amorphous insulators on silicon, germanium and other cubic channels", "design": {"channel": "Si", "host": "Zr", "guest": "Zn", "share": 0.4, "nitrogen": 0}, "what": "one periodic stack of amorphous Zr₀.₆Zn₀.₄O₁.₆ and Si(001), with two interfaces", "formula": "Zn18Zr27O88Si88", "method": "A stack is periodic, with two abrupt interfaces on Si(001), and has no native oxide, interlayer, hydrogen or fixed charge. The insulator has just enough extra anions to take the electrons of the faces' cut bonds. The insulator was melted and quenched between the faces by the learned potential PET-MAD, with every mass set to 25 u, under restraints that keep the channel whole, its back bonds free of anions, the anions apart and the film unpolarised. Then r²SCAN relaxed it for up to about eight steps at one k-point, with the channel's inner planes held, and lined up the two sides by the potentials at their atoms. The insulator's edges are medians over 6 cells of the glass alone, which PET-MAD quenched and r²SCAN relaxed. They are from PBE0 with 1/ε∞ of exact exchange, in one snapshot of PET-MAD's zero-point and 300 K vibrations. The channel's edges are HSE06's at r²SCAN's lattice, with the valence edge raised as spin–orbit coupling raises r²SCAN's. The code is our DFT code, but for the channel's lattice and spin–orbit shift and the glass's ε∞, which are VASP's.", "check_against_measurements": {"summary": "This method failed its check, against internal photoemission from one group on 12 channels and photoemission from seven groups on silicon. Between channels, a change in the insulator's conduction edge over the channel's valence edge was 0.68 eV off (root mean square), where 0.5 was allowed and predicting no change gives 0.70. A change of insulator was 0.69 eV off for electrons, against 0.64, and 0.87 for holes, against 0.92. Without silica, both were about twice as far off as predicting no change. Against internal photoemission, the conduction edges of insulators other than silica lay 0.5 eV too low on silicon, on average, and 0.5 eV too high on germanium. Barriers for holes were 0.7 eV too high on average, and Al₂O₃'s and HfO₂'s on silicon 0.9 to 2.3 eV too high. Nine of the alloy channels weren't compared, SiGe among them. The channel's gap, which the barrier for electrons subtracts, is unchecked, as are the density, the permittivity and the bonds.", "properties": {}}, "caveats": ["The potential feels no long-range field, and it sets where the ions near the interface end up, and so the interface's dipole. Melting eight pairs again in r²SCAN moved their mean barriers by up to 0.7 eV, and the standard errors leave that out.", "A stack has a gap if r²SCAN gives it over 0.3 eV at its one k-point. The others are averaged in, and the mean is unsound if they are the majority.", "By our own rule, a cell is partly crystallised if its cations' strongest Bragg peak is over half a perfect crystal's. Glassy ones have 0.15 to 0.4 of it, and some lie between.", "The hybrid's gaps of these glasses can miss those of real films by about 2 eV either way. Silica's is 9.9 eV against a measured 8.9 (Afanas'ev and Stesmans, 2000)."], "why_null": "On silicon, melts by this potential put the conduction edges of Al₂O₃, AlN and ZrO₂ 0.9 to 1.7 eV below those from internal photoemission, so such melts' barriers are left null where the cations are mostly Al or mostly Zr.", "against_photoemission": "This very pair wasn't compared. In the check's ZrO₂ on Si, the insulator's conduction edge over the channel's valence edge is 0.57 eV below the median of 3 series of measurements (whose values span 1.0 eV), and the barrier for holes is 0.30 eV above the median of 3 series of measurements (whose values span 0.6 eV). This design may miss by another amount.", "this_stack": {"electron_barrier_ev": null, "hole_barrier_ev": null, "r2scan_gap_at_one_k_point_ev": 0.723}, "mean_of_all_stacks": {"electron_barrier_ev": null, "hole_barrier_ev": null, "percent_with_a_gap": 100.0}, "partly_crystallised": false, "strongest_bragg_peak_of_the_cations": 0.215, "mean_atom_of_the_channel_faces": {"bonds_to_insulator_anions": 1.938, "bonds_to_insulator_cations": 0.0, "bonds_along_the_face": 0.0, "share_with_under_four_bonds": 0.062}, "largest_force_left_ev_angstrom": 0.214, "quench_ps": 14.1, "structure_from_learned_potential": {"lattice_angstrom": [[10.88, 0.0, 0.0], [0.0, 10.88, 0.0], [0.0, 0.0, 30.423]], "sites_fractional": [["Si", 0.9669, 0.9857, 0.4486], ["Si", 0.2655, 0.2771, 0.4538], ["Si", 0.983, 0.476, 0.449], ["Si", 0.2748, 0.7886, 0.4535], ["Si", 0.4917, 0.991, 0.4449], ["Si", 0.7769, 0.2828, 0.4345], ["Si", 0.4678, 0.4937, 0.4531], ["Si", 0.7612, 0.7808, 0.445], ["Si", 0.1246, 0.3727, 0.4042], ["Si", 0.3721, 0.1342, 0.4063], ["Si", 0.1215, 0.8805, 0.4073], ["Si", 0.3669, 0.6335, 0.406], ["Si", 0.6132, 0.388, 0.4055], ["Si", 0.8738, 0.1224, 0.3991], ["Si", 0.6242, 0.8807, 0.398], ["Si", 0.8754, 0.627, 0.4068], ["Si", 0.0036, 0.2511, 0.3574], ["Si", 0.2488, 0.0039, 0.3604], ["Si", 0.0025, 0.7498, 0.3603], ["Si", 0.248, 0.5022, 0.3595], ["Si", 0.4992, 0.2515, 0.3594], ["Si", 0.7482, 0.002, 0.3548], ["Si", 0.4981, 0.7472, 0.358], ["Si", 0.751, 0.5046, 0.3597], ["Si", 0.125, 0.125, 0.3129], ["Si", 0.375, 0.375, 0.3129], ["Si", 0.125, 0.625, 0.3129], ["Si", 0.375, 0.875, 0.3129], ["Si", 0.625, 0.125, 0.3129], ["Si", 0.875, 0.375, 0.3129], ["Si", 0.625, 0.625, 0.3129], ["Si", 0.875, 0.875, 0.3129], ["Si", 0.0, 0.0, 0.2682], ["Si", 0.25, 0.25, 0.2682], ["Si", 0.0, 0.5, 0.2682], ["Si", 0.25, 0.75, 0.2682], ["Si", 0.5, 0.0, 0.2682], ["Si", 0.75, 0.25, 0.2682], ["Si", 0.5, 0.5, 0.2682], ["Si", 0.75, 0.75, 0.2682], ["Si", 0.125, 0.375, 0.2235], ["Si", 0.375, 0.125, 0.2235], ["Si", 0.125, 0.875, 0.2235], ["Si", 0.375, 0.625, 0.2235], ["Si", 0.625, 0.375, 0.2235], ["Si", 0.875, 0.125, 0.2235], ["Si", 0.625, 0.875, 0.2235], ["Si", 0.875, 0.625, 0.2235], ["Si", 0.0, 0.25, 0.1788], ["Si", 0.25, 0.0, 0.1788], ["Si", 0.0, 0.75, 0.1788], ["Si", 0.25, 0.5, 0.1788], ["Si", 0.5, 0.25, 0.1788], ["Si", 0.75, 0.0, 0.1788], ["Si", 0.5, 0.75, 0.1788], ["Si", 0.75, 0.5, 0.1788], ["Si", 0.125, 0.125, 0.1341], ["Si", 0.375, 0.375, 0.1341], ["Si", 0.125, 0.625, 0.1341], ["Si", 0.375, 0.875, 0.1341], ["Si", 0.625, 0.125, 0.1341], ["Si", 0.875, 0.375, 0.1341], ["Si", 0.625, 0.625, 0.1341], ["Si", 0.875, 0.875, 0.1341], ["Si", 0.0059, 0.9965, 0.0895], ["Si", 0.2579, 0.2403, 0.0907], ["Si", 0.002, 0.4949, 0.0876], ["Si", 0.2557, 0.7438, 0.0891], ["Si", 0.5063, 0.9913, 0.0877], ["Si", 0.7556, 0.2473, 0.0887], ["Si", 0.5024, 0.4984, 0.0904], ["Si", 0.7521, 0.7452, 0.0868], ["Si", 0.1327, 0.3613, 0.047], ["Si", 0.3807, 0.1136, 0.044], ["Si", 0.1339, 0.8681, 0.0453], ["Si", 0.3751, 0.6143, 0.0437], ["Si", 0.6312, 0.3772, 0.0465], ["Si", 0.8832, 0.1216, 0.044], ["Si", 0.6258, 0.8675, 0.0389], ["Si", 0.8777, 0.6168, 0.0407], ["Si", 0.0403, 0.2135, 0.0007], ["Si", 0.2471, 0.9971, 0.9974], ["Si", 0.9905, 0.7658, 0.0013], ["Si", 0.2718, 0.4621, 0.0007], ["Si", 0.4905, 0.264, 0.006], ["Si", 0.7824, 0.9777, 0.9997], ["Si", 0.5159, 0.711, 0.997], ["Si", 0.734, 0.5077, 0.9952], ["O", 0.0529, 0.5156, 0.4929], ["O", 0.3939, 0.4026, 0.7233], ["Zr", 0.2632, 0.2178, 0.5659], ["Zr", 0.3433, 0.0208, 0.7809], ["O", 0.004, 0.5203, 0.7531], ["O", 0.2171, 0.2353, 0.5013], ["O", 0.4253, 0.9283, 0.6164], ["O", 0.5234, 0.6601, 0.7553], ["Zr", 0.799, 0.2072, 0.8148], ["O", 0.6524, 0.4642, 0.5763], ["O", 0.5147, 0.954, 0.7707], ["O", 0.7231, 0.679, 0.6077], ["Zn", 0.6852, 0.7694, 0.8856], ["O", 0.8884, 0.8738, 0.9925], ["Zr", 0.0208, 0.7553, 0.8905], ["O", 0.0025, 0.0683, 0.4891], ["O", 0.054, 0.0122, 0.7124], ["O", 0.0175, 0.2787, 0.954], ["O", 0.7143, 0.9049, 0.5755], ["O", 0.6408, 0.4116, 0.6651], ["O", 0.5559, 0.1879, 0.7089], ["O", 0.3856, 0.9506, 0.8434], ["O", 0.3888, 0.8855, 0.4557], ["O", 0.8902, 0.3832, 0.6829], ["O", 0.6513, 0.811, 0.8225], ["Zr", 0.4072, 0.291, 0.8645], ["O", 0.6708, 0.5864, 0.8786], ["Zr", 0.6619, 0.6216, 0.542], ["O", 0.1372, 0.0995, 0.9837], ["O", 0.7696, 0.8208, 0.7403], ["O", 0.1672, 0.8985, 0.6391], ["Zn", 0.0013, 0.0079, 0.6442], ["O", 0.7708, 0.4434, 0.9492], ["O", 0.5626, 0.903, 0.8994], ["O", 0.3684, 0.3855, 0.4618], ["O", 0.2517, 0.2169, 0.9006], ["O", 0.4275, 0.4775, 0.6368], ["O", 0.4847, 0.4003, 0.909], ["Zr", 0.7911, 0.5016, 0.6324], ["Zn", 0.5153, 0.5712, 0.9137], ["O", 0.8076, 0.2544, 0.7425], ["Zn", 0.0309, 0.9811, 0.8193], ["O", 0.9044, 0.8483, 0.6426], ["O", 0.4228, 0.2983, 0.5553], ["Zn", 0.2543, 0.5148, 0.6133], ["O", 0.628, 0.4457, 0.7504], ["Zr", 0.3762, 0.8314, 0.8948], ["O", 0.4493, 0.7229, 0.9483], ["Zr", 0.8689, 0.806, 0.5811], ["O", 0.6265, 0.1665, 0.7977], ["Zn", 0.1697, 0.0658, 0.9129], ["Zr", 0.1369, 0.361, 0.9113], ["O", 0.2464, 0.0277, 0.5568], ["Zr", 0.5149, 0.2913, 0.7619], ["O", 0.976, 0.8081, 0.8212], ["Zn", 0.8159, 0.7662, 0.7993], ["O", 0.2091, 0.4891, 0.9533], ["O", 0.0416, 0.8615, 0.562], ["Zr", 0.1634, 0.5958, 0.7212], ["Zn", 0.3772, 0.6541, 0.5335], ["O", 0.8694, 0.3744, 0.461], ["O", 0.3562, 0.2166, 0.6357], ["Zr", 0.5903, 0.9961, 0.8349], ["O", 0.5164, 0.1455, 0.8771], ["Zr", 0.0798, 0.4229, 0.8075], ["Zr", 0.9966, 0.1804, 0.7288], ["Zr", 0.1897, 0.8863, 0.7035], ["O", 0.6763, 0.7476, 0.4876], ["Zn", 0.9878, 0.5352, 0.5471], ["O", 0.8474, 0.8067, 0.9017], ["O", 0.0429, 0.9743, 0.8861], ["Zr", 0.7382, 0.2337, 0.6718], ["Zn", 0.0609, 0.0427, 0.5445], ["O", 0.7652, 0.047, 0.8527], ["Zn", 0.2716, 0.327, 0.6811], ["O", 0.8892, 0.1349, 0.6701], ["O", 0.1868, 0.9223, 0.7819], ["O", 0.865, 0.8801, 0.463], ["O", 0.0064, 0.3525, 0.8674], ["O", 0.6239, 0.6103, 0.9824], ["O", 0.7546, 0.0326, 0.9508], ["Zn", 0.8624, 0.9869, 0.9016], ["O", 0.0523, 0.7278, 0.9553], ["O", 0.1104, 0.2502, 0.6803], ["Zr", 0.8296, 0.4604, 0.7411], ["O", 0.7976, 0.5968, 0.6932], ["O", 0.8491, 0.6532, 0.5396], ["Zn", 0.8841, 0.7577, 0.6965], ["O", 0.1136, 0.2888, 0.7694], ["O", 0.9857, 0.5845, 0.8692], ["O", 0.4453, 0.6662, 0.8591], ["O", 0.2142, 0.7527, 0.875], ["O", 0.3813, 0.3603, 0.9919], ["O", 0.5259, 0.7456, 0.5589], ["Zr", 0.5797, 0.5828, 0.8117], ["Zn", 0.1189, 0.7538, 0.7911], ["Zr", 0.4624, 0.0776, 0.6606], ["O", 0.3743, 0.1975, 0.7978], ["O", 0.9494, 0.112, 0.7927], ["O", 0.6022, 0.9405, 0.6755], ["O", 0.2527, 0.7574, 0.5051], ["Zn", 0.5857, 0.0624, 0.9297], ["O", 0.3368, 0.0142, 0.712], ["Zn", 0.6123, 0.8972, 0.5231], ["O", 0.0539, 0.7493, 0.7204], ["Zr", 0.516, 0.5286, 0.6968], ["O", 0.2403, 0.4233, 0.855], ["O", 0.5996, 0.1778, 0.6267], ["Zr", 0.5251, 0.3435, 0.605], ["Zr", 0.2267, 0.854, 0.5792], ["O", 0.561, 0.0285, 0.4895], ["O", 0.2727, 0.6702, 0.5854], ["O", 0.2888, 0.728, 0.7122], ["O", 0.1822, 0.4893, 0.6708], ["Zr", 0.5937, 0.824, 0.7299], ["O", 0.7697, 0.5845, 0.8031], ["O", 0.292, 0.9515, 0.947], ["Zr", 0.8304, 0.4807, 0.8634], ["O", 0.8795, 0.3871, 0.8048], ["O", 0.7469, 0.3139, 0.8698], ["O", 0.046, 0.1409, 0.597], ["Zn", 0.6488, 0.3262, 0.9232], ["O", 0.9633, 0.5009, 0.6062], ["Zr", 0.008, 0.3064, 0.6276], ["Zn", 0.2855, 0.5955, 0.8474], ["O", 0.1675, 0.3617, 0.5912], ["O", 0.4945, 0.4138, 0.8196], ["O", 0.5468, 0.7079, 0.6735], ["O", 0.5036, 0.5535, 0.5012], ["O", 0.1978, 0.5918, 0.7909], ["O", 0.5701, 0.2087, 0.9653], ["Zr", 0.5784, 0.8232, 0.6216], ["O", 0.8137, 0.3096, 0.6142]]}, "structure_after_r2scan": {"lattice_angstrom": [[10.88, 0.0, 0.0], [0.0, 10.88, 0.0], [0.0, 0.0, 30.423]], "sites_fractional": [["Si", 0.972, 0.9888, 0.4469], ["Si", 0.2645, 0.2887, 0.4541], ["Si", 0.9777, 0.4813, 0.4495], ["Si", 0.2763, 0.7785, 0.4477], ["Si", 0.479, 0.9921, 0.4435], ["Si", 0.778, 0.2852, 0.4301], ["Si", 0.4778, 0.4939, 0.4507], ["Si", 0.7581, 0.7907, 0.445], ["Si", 0.1235, 0.3814, 0.4049], ["Si", 0.363, 0.1377, 0.4065], ["Si", 0.1217, 0.8786, 0.4059], ["Si", 0.3755, 0.6318, 0.403], ["Si", 0.6113, 0.3849, 0.4027], ["Si", 0.8765, 0.123, 0.3974], ["Si", 0.6193, 0.8856, 0.398], ["Si", 0.8698, 0.6316, 0.4076], ["Si", 0.0067, 0.255, 0.3571], ["Si", 0.2474, 0.0035, 0.3597], ["Si", 0.0005, 0.7496, 0.3598], ["Si", 0.2502, 0.5029, 0.3586], ["Si", 0.4957, 0.2482, 0.3586], ["Si", 0.748, 0.0021, 0.3544], ["Si", 0.5012, 0.749, 0.3566], ["Si", 0.7521, 0.5049, 0.3592], ["Si", 0.125, 0.125, 0.3129], ["Si", 0.375, 0.375, 0.3129], ["Si", 0.125, 0.625, 0.3129], ["Si", 0.375, 0.875, 0.3129], ["Si", 0.625, 0.125, 0.3129], ["Si", 0.875, 0.375, 0.3129], ["Si", 0.625, 0.625, 0.3129], ["Si", 0.875, 0.875, 0.3129], ["Si", 0.0, 0.0, 0.2682], ["Si", 0.25, 0.25, 0.2682], ["Si", 0.0, 0.5, 0.2682], ["Si", 0.25, 0.75, 0.2682], ["Si", 0.5, 0.0, 0.2682], ["Si", 0.75, 0.25, 0.2682], ["Si", 0.5, 0.5, 0.2682], ["Si", 0.75, 0.75, 0.2682], ["Si", 0.125, 0.375, 0.2235], ["Si", 0.375, 0.125, 0.2235], ["Si", 0.125, 0.875, 0.2235], ["Si", 0.375, 0.625, 0.2235], ["Si", 0.625, 0.375, 0.2235], ["Si", 0.875, 0.125, 0.2235], ["Si", 0.625, 0.875, 0.2235], ["Si", 0.875, 0.625, 0.2235], ["Si", 0.0, 0.25, 0.1788], ["Si", 0.25, 0.0, 0.1788], ["Si", 0.0, 0.75, 0.1788], ["Si", 0.25, 0.5, 0.1788], ["Si", 0.5, 0.25, 0.1788], ["Si", 0.75, 0.0, 0.1788], ["Si", 0.5, 0.75, 0.1788], ["Si", 0.75, 0.5, 0.1788], ["Si", 0.125, 0.125, 0.1341], ["Si", 0.375, 0.375, 0.1341], ["Si", 0.125, 0.625, 0.1341], ["Si", 0.375, 0.875, 0.1341], ["Si", 0.625, 0.125, 0.1341], ["Si", 0.875, 0.375, 0.1341], ["Si", 0.625, 0.625, 0.1341], ["Si", 0.875, 0.875, 0.1341], ["Si", 0.0044, 0.9975, 0.0896], ["Si", 0.2552, 0.2423, 0.0911], ["Si", 0.9989, 0.4979, 0.0878], ["Si", 0.2528, 0.7463, 0.0894], ["Si", 0.5042, 0.9936, 0.0882], ["Si", 0.7529, 0.2502, 0.0889], ["Si", 0.5012, 0.5006, 0.0904], ["Si", 0.7507, 0.7466, 0.0869], ["Si", 0.1275, 0.3633, 0.0481], ["Si", 0.378, 0.116, 0.0445], ["Si", 0.1303, 0.8689, 0.0447], ["Si", 0.3712, 0.6172, 0.0444], ["Si", 0.6305, 0.3814, 0.0459], ["Si", 0.8781, 0.1224, 0.0451], ["Si", 0.6226, 0.87, 0.0396], ["Si", 0.8765, 0.6214, 0.0397], ["Si", 0.0329, 0.216, 0.0028], ["Si", 0.2409, 0.0026, 0.9985], ["Si", 0.9868, 0.7715, 0.9993], ["Si", 0.2665, 0.4649, 0.0029], ["Si", 0.4845, 0.2699, 0.0076], ["Si", 0.7771, 0.98, 0.0006], ["Si", 0.5098, 0.7178, 0.9981], ["Si", 0.7292, 0.5173, 0.9947], ["O", 0.0365, 0.5137, 0.4959], ["O", 0.3866, 0.4193, 0.7243], ["Zr", 0.2466, 0.2511, 0.5678], ["Zr", 0.3331, 0.0483, 0.7828], ["O", 0.9784, 0.5552, 0.758], ["O", 0.2109, 0.2571, 0.5024], ["O", 0.4027, 0.9467, 0.6194], ["O", 0.5065, 0.6813, 0.7557], ["Zr", 0.78, 0.2294, 0.8176], ["O", 0.6378, 0.4887, 0.5814], ["O", 0.5035, 0.9733, 0.771], ["O", 0.7113, 0.704, 0.611], ["Zn", 0.6702, 0.7853, 0.8866], ["O", 0.8842, 0.8793, 0.9899], ["Zr", 0.0071, 0.7745, 0.888], ["O", 0.0115, 0.0721, 0.4869], ["O", 0.0168, 0.0441, 0.7216], ["O", 0.0047, 0.2777, 0.9556], ["O", 0.6992, 0.9233, 0.5748], ["O", 0.6242, 0.4304, 0.6684], ["O", 0.5386, 0.2065, 0.7116], ["O", 0.3762, 0.9632, 0.8432], ["O", 0.3814, 0.884, 0.4587], ["O", 0.8769, 0.4095, 0.6869], ["O", 0.6407, 0.829, 0.8232], ["Zr", 0.3916, 0.3045, 0.8672], ["O", 0.654, 0.6049, 0.88], ["Zr", 0.6487, 0.6364, 0.5409], ["O", 0.1308, 0.1042, 0.9852], ["O", 0.7538, 0.844, 0.742], ["O", 0.1453, 0.9551, 0.6493], ["Zn", 0.9762, 0.0371, 0.6445], ["O", 0.766, 0.4611, 0.9466], ["O", 0.5488, 0.9171, 0.9001], ["O", 0.3746, 0.3902, 0.4615], ["O", 0.2375, 0.226, 0.902], ["O", 0.413, 0.5029, 0.6386], ["O", 0.4715, 0.4137, 0.9109], ["Zr", 0.7735, 0.5258, 0.6347], ["Zn", 0.5025, 0.5838, 0.916], ["O", 0.787, 0.28, 0.745], ["Zn", 0.0067, 0.0055, 0.8201], ["O", 0.8761, 0.8833, 0.6434], ["O", 0.408, 0.3269, 0.5576], ["Zn", 0.2386, 0.5537, 0.6187], ["O", 0.6117, 0.4692, 0.7541], ["Zr", 0.367, 0.8469, 0.8958], ["O", 0.4418, 0.7354, 0.9494], ["Zr", 0.8565, 0.8275, 0.5824], ["O", 0.6093, 0.1832, 0.7992], ["Zn", 0.1548, 0.0761, 0.9151], ["Zr", 0.123, 0.3695, 0.9154], ["O", 0.2334, 0.0606, 0.562], ["Zr", 0.5004, 0.3152, 0.7646], ["O", 0.9787, 0.8269, 0.8177], ["Zn", 0.8125, 0.7845, 0.8], ["O", 0.2001, 0.4956, 0.9562], ["O", 0.0292, 0.8937, 0.5697], ["Zr", 0.1307, 0.6326, 0.7299], ["Zn", 0.3536, 0.7034, 0.5386], ["O", 0.8668, 0.3741, 0.4581], ["O", 0.3433, 0.2415, 0.6382], ["Zr", 0.5782, 0.0115, 0.8353], ["O", 0.5014, 0.1582, 0.8784], ["Zr", 0.0576, 0.4527, 0.8135], ["Zr", 0.9771, 0.2194, 0.7326], ["Zr", 0.1489, 0.9256, 0.7149], ["O", 0.6734, 0.7697, 0.4891], ["Zn", 0.9727, 0.551, 0.5491], ["O", 0.8347, 0.8215, 0.8987], ["O", 0.0264, 0.9896, 0.8876], ["Zr", 0.72, 0.2554, 0.6739], ["Zn", 0.0489, 0.0668, 0.5452], ["O", 0.7506, 0.0656, 0.8546], ["Zn", 0.2558, 0.3603, 0.6833], ["O", 0.8789, 0.168, 0.6711], ["O", 0.1662, 0.9789, 0.7877], ["O", 0.8647, 0.8887, 0.4615], ["O", 0.9863, 0.3789, 0.8737], ["O", 0.6168, 0.6173, 0.982], ["O", 0.7423, 0.0382, 0.9526], ["Zn", 0.8498, 0.0032, 0.9032], ["O", 0.0443, 0.7367, 0.9519], ["O", 0.096, 0.2822, 0.683], ["Zr", 0.8084, 0.4859, 0.7448], ["O", 0.7668, 0.6194, 0.6962], ["O", 0.8375, 0.67, 0.5426], ["Zn", 0.8562, 0.7816, 0.6948], ["O", 0.0926, 0.325, 0.7718], ["O", 0.9676, 0.6059, 0.8654], ["O", 0.4314, 0.6825, 0.8603], ["O", 0.2027, 0.7769, 0.8698], ["O", 0.3746, 0.3635, 0.9923], ["O", 0.5091, 0.7515, 0.5612], ["Zr", 0.5667, 0.6046, 0.8126], ["Zn", 0.1649, 0.7951, 0.8055], ["Zr", 0.4443, 0.1016, 0.6646], ["O", 0.3601, 0.2232, 0.8002], ["O", 0.934, 0.1466, 0.7971], ["O", 0.5858, 0.9604, 0.6752], ["O", 0.2402, 0.7187, 0.4943], ["Zn", 0.5753, 0.0743, 0.9306], ["O", 0.3162, 0.0401, 0.715], ["Zn", 0.6236, 0.9272, 0.5192], ["O", 0.0313, 0.7741, 0.7074], ["Zr", 0.5028, 0.5505, 0.6985], ["O", 0.2241, 0.4331, 0.8595], ["O", 0.5839, 0.1988, 0.6292], ["Zr", 0.5093, 0.3662, 0.6077], ["Zr", 0.2174, 0.9011, 0.5943], ["O", 0.5504, 0.0447, 0.4859], ["O", 0.2519, 0.7155, 0.5916], ["O", 0.2438, 0.7824, 0.7448], ["O", 0.1901, 0.5378, 0.6803], ["Zr", 0.5786, 0.8455, 0.7307], ["O", 0.7527, 0.6081, 0.8041], ["O", 0.2822, 0.959, 0.9474], ["Zr", 0.8136, 0.4988, 0.8693], ["O", 0.8603, 0.4095, 0.8088], ["O", 0.7271, 0.332, 0.8717], ["O", 0.0272, 0.1742, 0.5958], ["Zn", 0.6351, 0.3389, 0.9254], ["O", 0.9471, 0.5234, 0.6095], ["Zr", 0.9897, 0.3311, 0.6302], ["Zn", 0.2841, 0.5958, 0.848], ["O", 0.1562, 0.3952, 0.5972], ["O", 0.4763, 0.4358, 0.822], ["O", 0.5211, 0.7306, 0.6738], ["O", 0.5381, 0.5477, 0.4955], ["O", 0.1782, 0.6005, 0.7971], ["O", 0.5623, 0.2191, 0.9655], ["Zr", 0.5633, 0.8412, 0.6218], ["O", 0.7955, 0.3354, 0.6174]]}, "definitions": "The barrier for holes is the channel's valence edge less the insulator's, and that for electrons is the insulator's conduction edge less the channel's. By our own rule, the glass's valence edge passes over one filled level for every 20 anions, which in oxides usually puts it 0.2 to 0.7 eV under the highest, and with nitrogen can put it further. Its conduction edge passes over up to as many empty levels that are spread over fewer than ten atoms.", "run_times": ["r²SCAN and HSE06 on the channel's crystal in our DFT code (8 atoms): 26 s on 16 vCPUs (Intel Xeon).", "melt, quench and vibrations of the glass with PET-MAD, 6 runs (109 atoms): 2,096 to 2,521 s each on 4 vCPUs (AMD EPYC).", "r²SCAN relaxation of the glass in our DFT code, 6 runs (109 atoms): 171 to 1,187 s each on 16 vCPUs (AMD EPYC, Intel Xeon).", "levels of the glass in our DFT code, once with HSE06 and twice with dielectric-dependent PBE0, 6 runs (109 atoms): 314 to 492 s each on 16 vCPUs (AMD EPYC, Intel Xeon).", "melt and quench of the insulator on the channel with PET-MAD, 10 runs (221 atoms): 831 to 1,867 s each on 16 vCPUs (AMD EPYC, Intel Xeon).", "r²SCAN relaxation of the stack in our DFT code, 10 runs (221 atoms): 110 to 210 s each on 16 vCPUs (AMD EPYC, Intel Xeon)."]}